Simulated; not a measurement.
{"what": "One Ar atom of 25 eV hits Si(100)-(2×1), with one OH and one H on each dimer, and every OH on the same side of the row, after 2.5 exchanges per nm² of OH for Cl, along the normal, as an ion from a plasma would", "aimed_at": "a point 0.1 Å from the highest Si atom", "series": "Other records change one of the energy, the projectile, the angle, the aim and the surface.", "method": "Born–Oppenheimer dynamics on r²SCAN forces from plane-wave PAW DFT in VASP, at a cutoff of 400 eV, with the PAW files Si_GW, H_GW, Cl_h, O_GW_new and Ar_GW, the Γ point, Gaussian smearing of 0.08 eV and no dipole correction. Our script moved the atoms by velocity Verlet, with a varying time step. The slab was relaxed in r²SCAN, to forces of 0.04 eV/Å, and starts at rest, with no thermal or zero-point motion. The Ar arrives as a neutral atom with 25 eV far from the surface, and stands for an ion that has been neutralised on its way in. The atoms at the slab's back are on weak springs, with friction and a mass of at least 16 daltons, so that they take up the shock as a deep solid would. Atoms over 6.1 Å to the side of the first contact have a weaker friction, which takes up what would have spread sideways, unless the projectile has touched them or they're off their sites. Spin-polarised states are tried as atoms come loose. They're also tried every 70 steps while a bond is broken. From 137 fs on, up to 32 more trials come every four steps while a recoil of B, C, N, O, S, Se, Mo or W that has been torn from its bonds has no moment, or has come back with a high spin (when a lower one is tried), and up to 20 of them every ten steps while a bond is broken and there's no spin. A torn recoil counts as loose. If a trial's state is lower, and the atom or group that gains the moment is loose, that gets the difference back as motion, having been pulled back by too high a state. Otherwise the difference is lost. Whatever comes clear of the slab is taken out of the cell, and its energy is corrected for the rest of its way by calculating it and the slab apart. The run ends 60 fs after the last atom had 1 eV or was on its way out, or at a limit of time or steps. It goes on for up to 510 fs after the hardest collision while a halogen, or a projectile heavier than He, is driven in and most of the energy is potential, since it may then rebound. This one reached its limit at 498 fs, and was continued while something was on its way out, for up to half as long again. If a bond has changed, an atom other than H is over 2 Å from its place, or the slab has gained or lost an atom, it's then relaxed with its back held, which is a sudden quench.", "surface": "The slab was cut from the bulk crystal, with 7 atomic layers and an H-capped back. The lowest 2 layers and their H are held. The best arrangements from annealing with the learned potential PET-MAD-S were at most 0.01 eV lower in DFT. The modified layer is the lowest of 4,009 structures that a search on learned potentials tried, of which r²SCAN+rVV10 in our DFT code relaxed and ranked the best. It needn't be the form that a plasma leaves. For this impact it was repeated sideways, to 2 times the area and thickened by 2.7 Å of its crystal. The cell is Si₁₄₄Cl₆O₂H₄₂, over 236 Å², and 13.7 Å thick. Here only 64 atoms count as its back, and the rest are free. Before the impact, as judged by distance, 6 of the cell's 6 Cl atoms are already bonded to the host (as 6 SiCl).", "known_errors": "This is one trajectory, and no yield or mean. The first collision changes smoothly with the aim and the energy, but what leaves and what damage stays can change wholly with a shift of a few tenths of an Å, as a real surface's vibrations would bring. The surface is undamaged, where one under a plasma is soon disordered. The electrons stay in their ground state, so an ion's neutralisation energy and any heating of the electrons are left out. Along the part of its path that lies no more than 1 Å outside the slab, Lindhard and Scharff's formula puts the projectile's loss to them at 0.9 eV (4% of its energy), which is only a rough guide for so slow an atom. The usual cells' sizes and frictions were tested with the learned potential NEP89 and a ZBL repulsion, on 780 impacts of Ar at 25 to 75 eV on 13 surfaces, against cells of about 800 to 1,500 atoms, which for the amorphous ones were wider but no deeper. The projectile's fate was the same in 97%, and the energy that it kept differed by a mean 0.4% of the impact's. Where either cell lost an atom off its top, both lost as many in about 70%. The counts of broken bonds differed by 28% of their mean. This sort of impact hasn't been checked against measurements.", "doubts": ["Some of these results are doubtful; see the notes after them."], "depths": "Depths count down from the host's top, which is the highest atom of its own elements in the slab at rest, outside any loose molecule, and are negative above that. Bonds are judged by distance.", "first_atoms_near_the_line_of_flight_in_r²SCAN": [{"atom": "H", "depth_Å": -1.39, "off_the_line_by_Å": 0.49, "bonded_to": "1 Si", "its_shortest_bond_Å": 1.49, "Bader_charge_e": -0.6}, {"atom": "Si", "depth_Å": 0.0, "off_the_line_by_Å": 0.1, "bonded_to": "3 Si and 1 H", "its_shortest_bond_Å": 1.49, "Bader_charge_e": 0.72}, {"atom": "Si", "depth_Å": 1.22, "off_the_line_by_Å": 1.92, "bonded_to": "4 Si", "its_shortest_bond_Å": 2.35}, {"atom": "Si", "depth_Å": 4.04, "off_the_line_by_Å": 1.24, "bonded_to": "4 Si", "its_shortest_bond_Å": 2.33}], "the_hardest_collision": {"about": "The step with the greatest force on the projectile, before anything had left. Its potential energy counts from the slab at rest and the projectile far away, and is a single point in each method on r²SCAN's structures. ", "fs": 32.8, "depth_Å": -1.22, "nearest_atom": "Si", "distance_Å": 1.59, "r²SCAN_force_eV_per_Å": 29.2, "the_projectile's_kinetic_energy_eV": 7.1, "potential_energy_eV": {"r²SCAN": 11.26, "r²SCAN+rVV10": 11.09, "PBEsol": 10.51, "RPBE": 11.65}, "the_methods'_spread": "1.14 eV, which is 5% of the impact's energy"}, "afterwards": {"about": "The slab was relaxed in r²SCAN to forces of 0.07 eV/Å, which can leave a few tenths of an eV of strain. The lasting energy is that of this slab, and of each atom or group that was taken out, relaxed and at rest, over the untouched slab's and the free projectile's. The other methods' are single points on r²SCAN's structures. One k-point couples the damage to its periodic images, so each method's value includes +0.02 eV, by which a shifted 2×2 mesh changes r²SCAN's on the same structures.", "lasting_energy_eV (negative is downhill)": {"r²SCAN": 2.62, "r²SCAN+rVV10": 2.59, "PBEsol": 2.34, "RPBE": 2.55}, "methods_on_its_sign": "they agree", "starting_places_with_no_like_atom_within_1_Å": "1 H", "the_furthest_moves_of_over_1_Å": ["H from 0.29 -0.40 1.39 to 2.18 -5.23 -2.40"]}, "starting_structure": {"about": "36 atoms at and beneath the first contact, relaxed in r²SCAN. All places are in Cartesian Å, with x and y from the aim, and z from the host's top. The line of flight crosses x = y = 0 at z = 0.00.", "cell": [[10.872, 10.872, 0.0], [-10.872, 10.872, 0.0], [0.0, 0.0, 27.7]], "r²SCAN_gap_on_these_k-points_eV": 1.27, "atoms": ["H -2.97 -3.70 2.07", "Cl -4.99 -0.53 1.90", "Cl 3.12 -3.30 1.90", "O -2.33 -3.19 1.54", "H 0.29 -0.40 1.39", "H 3.00 2.31 1.39", "H -2.18 2.04 1.38", "H 0.55 4.78 1.38", "Si -0.09 -0.03 0.00", "Si 2.62 2.69 0.00", "Si -2.79 -2.78 0.00", "Si -1.80 1.67 -0.01", "Si 0.92 4.39 -0.01", "Si -4.50 -1.06 -0.05", "Si 3.64 -3.77 -0.06", "Si -1.01 -1.83 -1.21", "Si 1.69 0.90 -1.22", "Si -0.86 3.45 -1.23", "Si 4.42 3.59 -1.23", "Si -3.58 0.74 -1.24", "Si 4.56 -1.96 -1.24", "Si 1.84 -4.70 -1.25", "Si -3.72 -4.55 -1.26", "Si 3.12 -0.53 -2.46", "Si 0.42 -3.26 -2.46", "Si -2.29 4.88 -2.48", "Si -5.01 2.17 -2.47", "Si -2.30 -0.56 -2.72", "Si 0.42 2.17 -2.72", "Si 1.78 -1.91 -3.86", "Si 4.50 0.81 -3.86", "Si -0.93 -4.63 -3.86", "Si -0.94 0.80 -4.04", "Si 1.79 3.53 -4.04", "Si -3.65 -1.91 -4.05", "Si 0.45 -0.58 -5.31"]}, "notes_on_the_results": {"doubts": ["The run reached its limit of steps at 498 fs, and was stopped at 533, so more might yet have happened."]}, "run_times": ["r²SCAN relaxation in VASP (194 atoms): 1,579 s on 32 vCPUs (Intel Xeon).", "single points of a free atom or molecule in VASP, in several spin states (r²SCAN) (1 atoms): 32 s on 16 vCPUs (AMD EPYC).", "a leg of a r²SCAN trajectory in VASP, 10 runs (195 atoms): 3,416 to 8,072 s each on 32 vCPUs (AMD EPYC, Intel Xeon).", "single points in VASP (r²SCAN, r²SCAN+rVV10, PBEsol, RPBE), 3 runs (194 to 195 atoms): 349 to 481 s each on 32 vCPUs (AMD EPYC, Intel Xeon).", "single points of a free atom or molecule in VASP, in several spin states (r²SCAN, r²SCAN+rVV10, PBEsol, RPBE) (1 atoms): 54 s on 16 vCPUs (AMD EPYC).", "r²SCAN relaxation in VASP, after an impact (194 atoms): 1,398 s on 32 vCPUs (Intel Xeon).", "single point in VASP (r²SCAN), 2 runs (194 atoms): 389 to 511 s each on 32 vCPUs (AMD EPYC, Intel Xeon).", "r²SCAN single point in VASP, with Bader's charges by critic2 (194 atoms): 370 s on 32 vCPUs (AMD EPYC)."]}